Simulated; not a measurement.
{"formula": "HfZn2", "space_group": "Fd-3m", "property": "relaxed structure and ground state", "method": {"name": "BEEF-vdW", "program": "VASP 6.6.1", "in_general": "The crystal is relaxed with density functional theory in VASP, a plane-wave PAW code, using BEEF-vdW, a nonlocal van der Waals functional that was trained on molecules, solids and surfaces, with spin. DFT starts from a learned potential's guess (PET-MAD or PET-OMat) where that lies near the starting structure, and from the starting structure too where the guess goes far. A few collinear magnetic orders are tried wherever a moment survives, and the relaxation keeps the starting symmetry unless such an order lowers it. All this is at 0 K, for perfectly ordered crystals, without zero-point energy, spin–orbit coupling or a Hubbard U. VASP gives the energies, forces and stresses, and our own optimiser moves the atoms and the cell, with the stress corrected for the finite cutoff."}, "caution": "Some of these results are doubtful; see the notes after them.", "structure": {"origin_choice": 2, "cell": {"a": 7.374}, "sites": [["Hf", "8a", 0.125, 0.125, 0.125], ["Zn", "16d", 0.5, 0.5, 0.5]], "relaxed_in": "BEEF-vdW", "starting_structure": "a measured one from the Crystallography Open Database", "before_relaxation": {"space_group": "Fd-3m", "origin_choice": 2, "cell": {"a": 7.32}, "sites": [["Hf", "8a", 0.125, 0.125, 0.125], ["Zn", "16d", 0.5, 0.5, 0.5]]}}, "values": {"volume_Å3_per_atom": 16.71, "density_g_per_cm3": 10.24, "formation_energy_eV_per_atom": -0.192, "band_gap_eV": 0.0, "magnetic_order": "ferromagnetic", "net_spin_moment_μB_per_formula_unit": 0.74, "largest_atomic_spin_moment_μB": 0.42}, "measured": ["Measured at an unlisted temperature: a = 7.320 Å (Zeitschrift für Naturforschung B 36, 1547, 1981; COD 7221109). The relaxed volume is 2.2% larger."], "notes_on_the_results": {"notes": ["Relaxed HfZn₂: space group Fd-3m, 6 atoms in the primitive cell, 16.71 Å³ per atom, 10.24 g/cm³", "Neighbours: Hf has 12 Zn at 3.06 Å and 4 Hf at 3.19 Å. Zn has 6 Zn at 2.61 Å and 6 Hf at 3.06 Å [icosahedron].", "Formation energy: −0.192 eV per atom, from hcp Hf (space group P6_3/mmc) and hcp Zn (space group P6_3/mmc).", "Magnetism: ferromagnetic, with a net moment of 0.74 μB per formula unit (μ₀M = 0.173 T). The moments within atomic spheres, whose radii are about 0.4 of each atom's shortest bond and so grow with it, are Hf 0.42 μB. DFT often gives a metal weak moments that the real one lacks, so these may not be real.", "This is the lowest state found from seven collinear starts. On the structure relaxed from parallel spins, rougher runs with fewer k-points give the states these energies in meV per Hf, by the share of Hf–Hf pairs that are opposed: parallel, 0; 1/4 at 3.19 Å and 3/4 at 6.11 Å (0.2 μB on Hf), +13.2; 1/4 at 3.19 Å and 7/12 at 6.11 Å (0.3 μB on Hf), +16.0; no moments, +21. With each relaxed and with the full k-points, the best other state lies 13.4 meV per Hf higher.", "Band gap (BEEF-vdW): none, so it is a metal. The density of states at the Fermi level, averaged over about 0.1 eV, is 0.79 per eV per atom. Its spin polarisation is 38%, in favour of the minority spin."]}, "run_times": {"this_calculation": ["VASP, BEEF-vdW single point, 10 runs: from 19 s (6 atoms, 6×6×6 k-mesh, light settings) to 4.6 min (12 atoms, 256 k-points, spin-polarised) on 16 vCPUs, summing to 15 min.", "VASP, BEEF-vdW single point (24 atoms, 108 k-points, spin-polarised, light settings): 4.5 min on 32 vCPUs (Intel Xeon).", "The learned potential PET-OMat, finite-difference Hessian to precondition DFT's relaxation, 2 runs: 11 s (6 atoms) and 13 s (12 atoms) on 4 vCPUs (AMD EPYC).", "VASP, BEEF-vdW relaxation, 2 runs (spin-polarised, 3 steps): 2.2 min (6 atoms, 6×6×6 k-mesh) and 18 min (12 atoms, 256 k-points) on 16 vCPUs (Intel Xeon).", "VASP, BEEF-vdW single point with band energies (6 atoms, 8×8×8 k-mesh, bands at 51 k-points, spin-polarised): 4.2 min on 16 vCPUs (Intel Xeon).", "Together these used 13 vCPU-hours."]}}